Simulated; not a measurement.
{"step": "Ga–H + HF → Ga–F + H₂", "site": "a dangling bond on Ga, backed by two As and one O", "place": "0.5 Å into the In₀.₅Ga₀.₅As from interface 1, the upper cation-terminated (001) face of In₀.₅Ga₀.₅As under Al₂O₃", "stack": "Al₂O₃ on cation-terminated In₀.₅Ga₀.₅As(001)", "series": ["a molecule that takes the H off one passivated site (at H114, a dangling bond on Ga, backed by two As and one O) in a stack of Al₂O₃ on cation-terminated In₀.₅Ga₀.₅As(001), by the molecule", "the step X–H + HF → X–F + H₂ (X is the site's own atom), at the dangling bonds in a stack of Al₂O₃ on cation-terminated In₀.₅Ga₀.₅As(001)"], "model": "The clean cell has 262 atoms and is 11.8 × 11.7 Å in the plane. It repeats 19 Å of In₀.₅Ga₀.₅As and 13 Å of amorphous Al₂O₃, with no vacuum. The cell is a periodic stack of 19 Å of In₀.₅Ga₀.₅As(001), at its own r²SCAN lattice in the plane, and 13 Å of amorphous Al₂O₃, of about 3.2 g/cm³. The alloy is ordered, with In and Ga in alternate planes that are normal to the interface. The channel's two faces have 19 In–O, 14 Ga–O and 2 Ga–H bonds. The film has just enough oxygen to close every shell. The learned potentials NEP89 and PET-MAD melted the film and cooled it over about 140 ps, with restraints that kept the faces' chosen bonds, the layers and a small dipole, and kept it from crystallising. It was chosen from several such quenches for a clean gap and a weak field in the channel, in r²SCAN. r²SCAN made and undid 12 defects in it, to let it settle, and relaxed its atoms and its period. A real interface has many local structures, and this is only one model. The disorder of so small a cell leaves a built-in field of about 0.5 V/nm in the film, in HSE06, which shifts its levels with depth.", "method": "Plane-wave PAW DFT in our DFT code, with waves that fade out about a cutoff of 510 eV and end at 561, the one k-point (¼, ¼, ¼) and 0.01 eV of Gaussian smearing. A model of springs sketched routes for this step, with its possible partners and the sides from which they meet. A learned potential followed those, and proposed 3 routes. The meta-GGA r²SCAN took a single point at each one's top, and relaxed the ends of each, with all atoms free in a fixed lattice. It ran a climbing-image nudged elastic band of five inner images on 3 of them, and the one with about the lowest top is given, with a preference for the named bonds and for low ends. The screened hybrid HSE06 then relaxed that route's ends and band again. The values in the double range-separated hybrid HISS are single points on HSE06's structures. The values in r²SCAN+rVV10 and the GGA RPBE are single points on r²SCAN's structures. The periodic images of each stage's fitted dipole are removed by this study's own model of layered dielectrics. Every functional's start, top and end were solved with a search for lower electronic states. This is one step at one site of one model, and another mechanism can be lower. The energies have no vibrations, tunnelling or temperature.", "known_errors": "Against 10 measured activation energies of H₂'s reaction with dangling bonds and of the H's loss, with zero-point terms, HSE06 was 0.35 eV off on average (16% of their size). That missed our marks, but beat predicting no change between like cases. The others' mean misses were: HISS 0.36 eV (17%), r²SCAN 0.39 eV (18%). At the Si and Ge of a channel, its barriers counted from H₂ in the gas were on average 0.33 eV too low (21%), and its energies to free an H atom 0.48 eV too high (18%). Some of the measured barriers count from H₂ dissolved in the oxide, which could move that first error by 0.1 eV (6%) either way. Those are all in Si, SiGe, SiC or SiO₂, and no other material's, passivant's or step's energy was checked. In 162 cases drawn at random, a wider search from another seed found a top over 0.1 eV lower in r²SCAN for 11, by up to 1.05 eV (65% of its barrier). In 124 cases, VASP's r²SCAN barrier on the same structures differed by 0.01 eV on average (0.9%). A site alone was relaxed once from the clean stack's structure, with no search for lower forms. ", "conventions": "The reaction energy is the end's less the start's. Each is this route's own local minimum, with the reactants or the products side by side, and their lowest form can lie well under it. Atoms keep their numbers in the clean stack, but for added ones and the site's own H, which follow those, and z runs across the layers. Each near atom is given in one periodic image, so a bond may cross the cell's edge. An IAO charge is an atom's charge in our DFT code's intrinsic atomic orbitals.", "bonds_in_HSE06": {"broken": ["Ga102–H263", "F264–H265"], "formed": ["Ga102–F264", "H263–H265"]}, "barrier_eV": {"HSE06": 0.47, "HISS": 0.47, "r²SCAN": 0.36, "r²SCAN+rVV10": 0.38, "RPBE": 0.47}, "reverse_barrier_eV": {"HSE06": 0.95, "HISS": 0.99, "r²SCAN": 0.96, "r²SCAN+rVV10": 0.97, "RPBE": 0.99}, "reaction_energy_eV": {"HSE06": -0.48, "HISS": -0.52, "r²SCAN": -0.59, "r²SCAN+rVV10": -0.59, "RPBE": -0.52}, "eV over the neutral passivated site alone and HF in the gas": {"start": {"HSE06": -0.19, "HISS": -0.21, "r²SCAN": -0.38, "r²SCAN+rVV10": -0.55, "RPBE": 0.05}, "top": {"HSE06": 0.28, "HISS": 0.26, "r²SCAN": -0.02, "r²SCAN+rVV10": -0.17, "RPBE": 0.51}, "end": {"HSE06": -0.67, "HISS": -0.72, "r²SCAN": -0.97, "r²SCAN+rVV10": -1.14, "RPBE": -0.48}}, "eV over the neutral passivated site alone and H₂ in the gas": {"start": {"HSE06": 0.57, "HISS": 0.57, "r²SCAN": 0.59, "r²SCAN+rVV10": 0.47, "RPBE": 0.83}, "top": {"HSE06": 1.04, "HISS": 1.04, "r²SCAN": 0.96, "r²SCAN+rVV10": 0.85, "RPBE": 1.3}, "end": {"HSE06": 0.09, "HISS": 0.05, "r²SCAN": 0.0, "r²SCAN+rVV10": -0.12, "RPBE": 0.31}}, "reaction_energy_between_the_separated_parts_eV": {"HSE06": -0.76, "HISS": -0.77, "r²SCAN": -0.97, "r²SCAN+rVV10": -1.02, "RPBE": -0.79}, "agreement_of_the_functionals": {"spread_of_the_barrier": "0.11 eV, or 23% of HSE06's barrier", "all_give_the_reaction_energy_one_sign": true}, "paths": {"HSE06": {"distance_along_it_angstrom": [0.0, 1.1, 3.02, 4.74, 6.84, 8.48, 9.59], "uncorrected_energy_eV": [0.0, 0.06, 0.47, 0.36, -0.3, -0.47, -0.48], "lengths_angstrom": {"Ga102–H263": [1.58, 1.58, 1.8, 2.4, 3.65, 4.24, 3.52], "Ga102–F264": [3.47, 3.34, 2.9, 2.22, 1.82, 1.8, 1.79], "H263–H265": [1.44, 1.29, 0.84, 0.76, 0.74, 0.75, 0.75], "F264–H265": [0.95, 0.97, 1.39, 1.92, 2.1, 2.2, 2.92]}}, "r²SCAN": {"distance_along_it_angstrom": [0.0, 1.64, 3.11, 4.66, 6.68, 8.57, 9.66], "uncorrected_energy_eV": [0.0, 0.09, 0.37, 0.31, -0.27, -0.58, -0.59], "lengths_angstrom": {"Ga102–H263": [1.58, 1.6, 1.84, 2.34, 3.38, 4.24, 3.54], "Ga102–F264": [3.48, 3.22, 2.87, 2.54, 1.85, 1.8, 1.8], "H263–H265": [1.43, 1.18, 0.82, 0.76, 0.74, 0.75, 0.75], "F264–H265": [0.95, 1.0, 1.46, 1.93, 2.08, 2.22, 2.94]}}}, "hydrogen's_vibrations_in_r²SCAN": {"moving_atoms_with_all_others_held": ["H263", "H265"], "harmonic_modes_per_cm": {"start": [513, 629, 707, 816, 1811, 3244], "top": [237, 380, 882, 943, 1287, 3089], "end": [190, 300, 310, 361, 403, 4363]}, "note": "The top's unstable mode needs atoms that are held here, so it isn't among these, and the top's zero-point term keeps a mode too many.", "zero_point_energy_to_add_eV": {"barrier": {"H": -0.056, "D": -0.04}, "reverse_barrier": {"H": 0.055, "D": 0.039}, "reaction_energy": {"H": -0.111, "D": -0.079}}}, "rates": {"about": "Estimates as (kT/h) exp(−barrier/kT), with any zero-point term above, and with no entropy or tunnelling. They are for atoms that already lie as at that end, so the supply of a reactant isn't in them. A barrier under 0.15 eV has none, nor has a path with no top between its ends, or an end that is held or that lies over a dip. The isotope ratio is from the harmonic partition functions of the modes above. An error of 0.1 eV is a factor of 18 at 125 °C, and of 6 at 400 °C.", "forward at 125 °C": {"log10_per_second": {"HSE06": 7.7, "HISS": 7.7, "r²SCAN": 9.1, "r²SCAN+rVV10": 8.8, "RPBE": 7.7}, "spread_in_decades": 1.4, "rate_over_that_with_D_for_every_moving_H": 1.4}, "forward at 400 °C": {"log10_per_second": {"HSE06": 10.0, "HISS": 10.0, "r²SCAN": 10.9, "r²SCAN+rVV10": 10.7, "RPBE": 10.0}, "spread_in_decades": 0.9, "rate_over_that_with_D_for_every_moving_H": 1.2}, "reverse at 125 °C": {"log10_per_second": {"HSE06": 0.2, "HISS": -0.3, "r²SCAN": 0.1, "r²SCAN+rVV10": -0.1, "RPBE": -0.3}, "spread_in_decades": 0.5, "rate_over_that_with_D_for_every_moving_H": 1.0}, "reverse at 400 °C": {"log10_per_second": {"HSE06": 5.6, "HISS": 5.3, "r²SCAN": 5.5, "r²SCAN+rVV10": 5.5, "RPBE": 5.3}, "spread_in_decades": 0.3, "rate_over_that_with_D_for_every_moving_H": 1.1}}, "electrons_in_HSE06": {"gap of In₀.₅Ga₀.₅As, eV": 0.52, "start": {"iao_charges": {"H263": -0.17, "F264": -0.47, "H265": 0.45, "Ga102": 0.44}}, "top": {"iao_charges": {"H263": -0.06, "F264": -0.57, "H265": 0.23, "Ga102": 0.57}}, "end": {"iao_charges": {"H263": 0.04, "F264": -0.54, "H265": -0.02, "Ga102": 0.76}}}, "ends_in_HSE06": {"start": [{"atom": "H263", "bonds_angstrom": {"Ga102": 1.582}}, {"atom": "F264", "bonds_angstrom": {"H265": 0.946}}, {"atom": "H265", "bonds_angstrom": {"F264": 0.946}}, {"atom": "Ga102", "bonds_angstrom": {"H263": 1.582, "O108": 1.897, "As94": 2.443, "As93": 2.569}, "bond_angles_degrees": [104.1, 106.2, 107.6, 108.5, 109.5, 120.5]}], "end": [{"atom": "H263", "bonds_angstrom": {"H265": 0.745}}, {"atom": "F264", "bonds_angstrom": {"Ga102": 1.795}}, {"atom": "H265", "bonds_angstrom": {"H263": 0.745}}, {"atom": "Ga102", "bonds_angstrom": {"F264": 1.795, "O108": 1.888, "As94": 2.44, "As93": 2.544}, "bond_angles_degrees": [99.0, 106.1, 108.7, 109.1, 110.5, 122.1]}]}, "near_atoms_in_HSE06_angstrom": {"start": {"H265": [-0.58, 0.96, 0.53], "H263": [-0.15, -0.37, 0.2], "F264": [-0.74, 1.89, 0.68], "Ga102": [-0.96, -1.21, -0.86], "O231": [1.69, -1.47, 2.04], "O182": [-1.19, -0.87, 2.69], "O111": [2.76, 0.66, 0.98], "O108": [-1.96, -2.49, 0.13], "As93": [-2.16, 0.56, -2.28], "Al147": [0.53, -0.68, 3.17], "In99": [2.55, 2.23, -0.47], "As94": [0.59, -2.41, -2.32], "Al145": [3.22, -1.0, 1.29], "Al241": [-1.76, -2.49, 1.96], "O155": [1.19, 0.95, 3.45], "As96": [0.6, 3.48, -2.11], "O115": [-3.75, 1.87, 1.0], "O184": [2.07, 3.02, 1.69], "In103": [-3.32, 2.46, -0.96], "O229": [-2.84, 1.47, 3.56], "O106": [-2.45, 4.23, -0.42], "O136": [0.14, 3.43, 3.68], "Al170": [-3.57, 2.74, 2.57], "Al207": [1.24, 4.38, 2.55], "O173": [-2.58, 4.25, 2.4], "Al177": [-2.57, 5.33, 0.97]}, "top, those over 0.1 Å from the start": {"H265": [0.0, 0.0, 0.0], "H263": [-0.46, -0.53, 0.47], "F264": [0.71, 0.92, -0.75], "Ga102": [-1.13, -1.31, -1.02], "O111": [2.88, 0.74, 1.01], "In99": [2.52, 2.0, -0.69], "As96": [0.59, 3.57, -2.15], "O115": [-3.66, 1.83, 1.03], "O184": [2.17, 3.17, 1.81], "In103": [-3.43, 2.49, -0.97], "Al207": [1.19, 4.47, 2.63]}, "end, those over 0.1 Å from the start": {"H265": [-0.85, 2.49, 1.06], "H263": [-0.7, 1.78, 0.91], "F264": [-0.02, -0.15, 0.14]}}, "other_routes_in_r²SCAN": ["Its top lies 0.00 eV over the given one's.", "Its top lies 0.10 eV over the given one's."], "run_times": ["r²SCAN relaxation in our DFT code (262 atoms): 176 s on 16 vCPUs (AMD EPYC).", "r²SCAN single point with a search for lower states in our DFT code, 5 runs (262 to 264 atoms): 114 to 370 s each on 32 vCPUs (AMD EPYC, AMD EPYC 9755).", "sketches of the reaction's routes from a model of springs: 4 s on 2 vCPUs (AMD EPYC).", "searches for saddles and their ends with a learned potential, and not DFT (264 atoms): 98 s on one shared H100.", "r²SCAN single point in our DFT code, 3 runs (264 atoms): 96 to 109 s each on 16 vCPUs (AMD EPYC).", "r²SCAN relaxation of a reaction's end in our DFT code, 7 runs (262 to 264 atoms): 239 to 559 s each on 16 vCPUs (AMD EPYC, Intel Xeon, Intel Xeon 6975P-C).", "r²SCAN elastic band in our DFT code, 3 runs (264 atoms): 824 to 2,469 s each on 32 vCPUs (AMD EPYC, Intel Xeon).", "HSE06 relaxation in our DFT code (262 atoms): 330 s on 32 vCPUs (AMD EPYC).", "HSE06 single point with a search for lower states in our DFT code (262 atoms): 55 s on one H200.", "HSE06 relaxation of a reaction's end in our DFT code, 2 runs (264 atoms): 268 to 348 s each on 32 vCPUs (AMD EPYC, Intel Xeon).", "HSE06 elastic band in our DFT code (264 atoms): 277 s on one H100.", "HSE06 single point with a search for lower states in our DFT code, 4 runs (262 to 264 atoms): 55 to 61 s each on one H100.", "HSE06 relaxation of a reaction's end in our DFT code (262 atoms): 18 s on one H100.", "HISS single point with a search for lower states in our DFT code, 5 runs (262 to 264 atoms): 70 to 74 s each on one H100.", "RPBE single point with a search for lower states in our DFT code, 5 runs (262 to 264 atoms): 90 to 315 s each on 32 vCPUs (AMD EPYC, Intel Xeon).", "r²SCAN+rVV10 single point with a search for lower states in our DFT code, 5 runs (262 to 264 atoms): 99 to 248 s each on 32 vCPUs (AMD EPYC, AMD EPYC 9755, Intel Xeon).", "r²SCAN displacements of hydrogen in our DFT code, 3 runs (264 atoms): 578 to 1,308 s each on 16 vCPUs (AMD EPYC, Intel Xeon)."]}